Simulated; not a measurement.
{"formula": "CoP2", "space_group": "P2_1/c", "property": "the gap, split-off energies, and Rashba and valley splittings of an insulator", "method": {"name": "a study of the band edges with spin–orbit coupling, starting from the crystal as relaxed in r²SCAN", "program": "dft", "settings": {"functional": "r2SCAN"}, "run_in": "r²SCAN with spin–orbit coupling", "as_run": ["The DFT code calculated the crystal again in r²SCAN with spin–orbit coupling, self-consistently and with no atom moved."], "in_general": "The DFT code finds the band edges self-consistently with spin–orbit coupling, on the ground state's structure. A Rashba or other linear coefficient is half the slope at which the spins' branches part, from where time reversal joins them. In r²SCAN, split-off energies lie typically 5% under the measurements in Carrier and Wei (arXiv:cond-mat/0403409). One giant Rashba splitting matches Sakano's photoemission (arXiv:1205.3005). The gaps are too narrow. The DFT code gives the levels and spins. Our own scripts take their differences and slopes, and take the crystal field out of a split-off energy by Hopfield's model."}, "notes": ["The DFT code calculated the crystal again in r²SCAN with spin–orbit coupling, self-consistently and with no atom moved.", "The crystal has an inversion, which with time reversal keeps every level twofold, so no band's spins are split."], "values": {"band_gap_with_spin–orbit_coupling_in_r²SCAN_in_eV": 0.56, "split-off_energy_of_the_valence_edge_in_r²SCAN_in_eV": null, "spin_splitting_at_the_valence_edge_in_r²SCAN_in_meV": 0, "linear_coefficient_of_the_valence_edge's_spin_splitting_in_r²SCAN_in_eV_Å": 0, "share_of_Rashba's_pattern_in_the_valence_edge's_spins_in_r²SCAN_in_%": 0, "share_of_the_valence_edge's_spins_on_one_axis_in_r²SCAN_in_%": null, "overall_share_of_the_valence_edge's_spins_on_one_axis_in_r²SCAN_in_%": null, "split-off_energy_of_the_conduction_edge_in_r²SCAN_in_eV": null, "spin_splitting_at_the_conduction_edge_in_r²SCAN_in_meV": 0, "linear_coefficient_of_the_conduction_edge's_spin_splitting_in_r²SCAN_in_eV_Å": 0, "share_of_Rashba's_pattern_in_the_conduction_edge's_spins_in_r²SCAN_in_%": 0, "share_of_the_conduction_edge's_spins_on_one_axis_in_r²SCAN_in_%": null, "overall_share_of_the_conduction_edge's_spins_on_one_axis_in_r²SCAN_in_%": null, "valley_splitting_of_the_valence_edge_in_r²SCAN_in_meV": 0}, "structure": {"cell": {"a": 5.519, "b": 5.523, "c": 5.586, "beta": 114.34}, "sites": [["Co", "4e", 0.2279, 0.0019, 0.2123], ["P", "4e", 0.1607, 0.1279, 0.8187], ["P", "4e", 0.3424, 0.6262, 0.1327]], "relaxed_in": "r²SCAN", "starting_structure": "a measured one from the Crystallography Open Database"}, "notes_on_the_results": {"notes": ["Band gap with the coupling: 0.56 eV, indirect, from the zone-boundary point k = (0.5, 0, 0) to a point near k = (0.03, 0, 0.22), against 0.56 eV without it. At the valence edge's k-point the direct gap is only 19 meV wider. Here k is in the reciprocal axes of the conventional cell.", "Without the coupling, neither edge is a threefold level that lies clear of the other bands, so no split-off energy is given."]}, "run_times": {"this_calculation": ["r²SCAN+SOC single point with band energies (12 atoms, 90 k-points, with a search for the band edges over many further k-points): 15 s on 16 vCPUs (AMD EPYC)."]}}